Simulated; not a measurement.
{"formula": "Hf3Ni2Rh2As4", "space_group": "Pm", "property": "plasma frequency and Fermi velocity", "method": {"name": "r²SCAN", "program": "The DFT code and BoltzTraP2 26.3.1", "known_error": "In our tests on 28 metals, its plasma frequencies missed the measured ones by 13% in the median and were mostly too high, most of all in the magnets Fe and FeSn, at 1.7 and 2.6 times the measured."}, "notes": ["BoltzTraP2 interpolated the bands from 310 irreducible k-points. The sums over the Fermi surface are at 300 K, without spin–orbit coupling. The plasma frequency is Drude's, unscreened. All electrons are taken to have one mean free path λ, which isn't calculated. Correlations that make electrons heavier are left out."], "structure": {"cell": {"a": 6.44, "b": 3.838, "c": 7.356, "beta": 90.11}, "sites": [["Hf", "1a", 0, 0, 0], ["Hf", "1a", 0.4781, 0, 0.8543], ["Hf", "1b", 0.5479, 0.5, 0.4873], ["Ni", "1a", 0.3971, 0, 0.2283], ["Ni", "1b", 0.656, 0.5, 0.1156], ["Rh", "1a", 0.8557, 0, 0.6134], ["Rh", "1b", 0.1896, 0.5, 0.7457], ["As", "1a", 0.2387, 0, 0.5255], ["As", "1a", 0.7683, 0, 0.2893], ["As", "1b", 0.2756, 0.5, 0.0853], ["As", "1b", 0.7807, 0.5, 0.8099]], "relaxed_in": "r²SCAN", "starting_structure": "a calculated one from the Open Quantum Materials Database"}, "values": {"plasma_frequency_eV": 2.14, "rms_fermi_velocity_1e5_m_per_s": 2.31, "resistivity_times_mean_free_path_1e-16_ohm_m2": 26.4, "lowest_plasma_frequency_eV": 1.28, "highest_plasma_frequency_eV": 2.74, "resistivity_times_mean_free_path_along_best_axis_1e-16_ohm_m2": 16.4, "resistivity_times_mean_free_path_along_worst_axis_1e-16_ohm_m2": 66.7}, "ground_state": {"method": "r²SCAN", "program": "dft", "energy_above_hull_meV_per_atom": 54, "magnetic_order": "none"}, "notes_on_the_results": {"notes": ["The plasma frequency is 2.74 eV along b, 2.14 at 2° from a and 1.28 at 2° from the normal to the ab plane, with a root mean square of 2.14. On their own k-mesh, these sums have 0.54 states per eV and atom at the Fermi level.", "The resistivity times λ is 16.4 × 10⁻¹⁶ Ω m² along b, 26.6 at 6° from a and 66.7 at 6° from the normal to the ab plane, with a harmonic mean of 26.4."]}, "run_times": {"this_property": ["r²SCAN single point with band energies, 3 runs (11 atoms, 240 k-points): from 22 s (bands at 120 k-points) to 44 s (bands at 320 k-points) on 16 vCPUs (AMD EPYC), summing to 1.7 min.", "BoltzTraP2, band interpolation and Boltzmann transport, 2 runs (11 atoms, 5 bands): 3 s (120 irreducible k-points) and 4 s (310 irreducible k-points) on 4 vCPUs (AMD EPYC).", "Together these used 28 vCPU-minutes."]}}